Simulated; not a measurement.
{"formula": "UZr2Se6", "space_group": "P-31m", "property": "orbital make-up of the electronic states", "method": {"name": "r²SCAN+rVV10, with Löwdin's projections of the states", "program": "our DFT code", "known_error": "In our tests on 61 crystals, our DFT code and VASP agreed within 0.05 eV on a centre and 1 point on a share nine times in ten, but another choice of orbitals often changes a share by 10 to 60% of itself, and typically moves a centre by 0.1 eV, or by 0.3 for an early metal's d and 0.7 for a metal's p."}, "notes": ["Our DFT code projects the states on free atoms' orbitals, made orthogonal by Löwdin's method, and our own script averages over energy, so counts and shares are approximate.", "A shell's centre is the mean energy of the middle 80% of its filled states, over all its element's atoms, and its marks are the means around their 10% and 90% points. Its count includes its share of the bonds, so a formally empty shell has one too.", "In reality the 5f states of U are much changed by spin–orbit coupling and by correlation, which are left out, so their figures are only a rough guide.", "The shares of the highest filled and the lowest empty state are means over any states that are degenerate with them. Those within 0.3 eV can differ, since a flatter band nearby can outweigh that state.", "The rest of the states lies in shells that aren't named, such as most elements' outer s, or in no orbital, as between the atoms. Most metals' empty p shells aren't projected on, so their neighbours' counts and shares take in part of that weight.", "The d shell of U is wide enough to take in part of the neighbours' states, so its weight in the filled states can be too high.", "These states are calculated without spin–orbit coupling, which would split Se 4p.", "The remaining notes are on the crystal's structure and ground state.", "A partly filled 5f shell has several states in r²SCAN, and a calculation can end in one that is up to 0.1 eV per atom above the lowest, with another gap and another ranking of the magnetic orders.", "The ground state's moments on uranium are the spins alone, without the orbital moments that spin–orbit coupling brings. The real moments on uranium, and their order, may be quite different, or they may vanish.", "r²SCAN puts the filled 5f levels of uranium too high and the empty ones too low, so the real gap may be much wider than r²SCAN's.", "r²SCAN+rVV10 can choose the wrong magnetic order, or give one to a crystal that really has none."], "caution": "The crystal's structure or ground state is in some doubt; see the notes after the results.", "values": {"filled_shells": {"U 6d": {"electrons_per_atom": 2.5, "centre_eV": null, "lower_mark_eV": null, "upper_mark_eV": -2.1}, "U 5f": {"electrons_per_atom": 2.9, "centre_eV": -1.04, "lower_mark_eV": -2.5, "upper_mark_eV": -0.2}, "Zr 4d": {"electrons_per_atom": 2.6, "centre_eV": null, "lower_mark_eV": null, "upper_mark_eV": -1.9}, "Se 4p": {"electrons_per_atom": 4.4, "centre_eV": -2.89, "lower_mark_eV": -4.3, "upper_mark_eV": -1.5}}, "shares_within_0.3_eV_of_the_valence_band_top_percent": {"U 5f": 64, "Zr 4d": 17, "Se 4p": 16, "U 6d": 1, "the rest": 2}, "shares_within_0.3_eV_of_the_conduction_band_bottom_percent": {"U 5f": 60, "Zr 4d": 27, "Se 4p": 8, "U 6d": 2, "the rest": 3}, "shares_of_the_highest_filled_state_percent": {"U 5f": 54, "Se 4p": 33, "Zr 4d": 12, "the rest": 2}, "shares_of_the_lowest_empty_state_percent": {"U 5f": 61, "Zr 4d": 29, "Se 4p": 6, "U 6d": 2, "the rest": 3}}, "structure": {"cell": {"a": 6.794, "c": 6.157}, "sites": [["U", "1a", 0, 0, 0], ["Zr", "2c", "1/3", "2/3", 0], ["Se", "6k", 0.3464, 0, 0.2503]], "relaxed_in": "r²SCAN+rVV10", "starting_structure": "a calculated one from the Alexandria database"}, "ground_state": {"method": "r²SCAN+rVV10", "program": "our DFT code", "energy_above_hull_meV_per_atom": 35, "magnetic_order": "antiferromagnetic"}, "notes_on_the_results": {"notes": ["Part of U 6d lies far down, among the s bands, which pull its lower mark down to −13.1 eV, and can pull its centre too, which comes out at −4.70 eV, so neither is given as a value.", "Part of Zr 4d lies far down, among the s bands, which pull its lower mark down to −9.1 eV, and can pull its centre too, which comes out at −3.45 eV, so neither is given as a value.", "Energies are from the valence-band top, and states are counted down to −12 eV, or −17 for U 6d, Zr 4d and Se 4p. A shell may have gaps between its marks, so its centre is a mean and needn't be a level. Weight in a distant band can pull a mark far out, and the centre too.", "The remaining notes are on the crystal's structure and ground state.", "A distortion to a lower symmetry strains the crystal by up to 0.4% and shifts atoms by up to 0.03 Å, which is averaged out in the structure that is given.", "The ground state's band edges weren't searched for again with spin–orbit coupling, so its gap with that may be too wide."]}, "run_times": {"this_property": ["Our DFT code, r²SCAN+rVV10 single point with density of states (18 atoms, 75 k-points, 360-point k-mesh for the density of states, spin-polarised): 19 min on 16 vCPUs (Intel Xeon)."]}}